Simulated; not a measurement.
{"formula": "KHSO5·H2O", "space_group": "C2/c", "property": "one free layer's structure and bands, and the energy to peel it off the crystal", "method": {"name": "r²SCAN+rVV10, with HSE06 for the gap that is marked so", "program": "dft", "known_error": "In our tests its exfoliation energies lay within the wide scatter of measurements for three crystals and 35% under the one measurement for a fourth, the gaps of 11 monolayers were on average a fifth narrower than tunnelling spectra give on a substrate (which itself narrows them), and the ionisation energies of three dichalcogenides were within 0.15 eV of the usual values on a substrate, so that with the narrow gaps their affinities came out 0.4 to 0.6 eV too large, while wide-gap BN's ionisation energy was 1.5 eV too small. Those tests were all without HSE06."}, "notes": ["The layers touch through hydrogen atoms and may be held by hydrogen bonds, which hold none of the crystals in our tests.", "X lies along the layer's a, and Y along its b.", "The layer's values leave out spin–orbit coupling.", "The shortest contact between the crystal's layers is H–O.", "The layer was relaxed with about 14 Å of vacuum between its images, keeping its symmetry, and wasn't tested for distortions or unstable vibrations. Its cell is converged to about 0.3% by its stress, with any steps made between relaxations in fixed cells.", "The space group and the ground state are the bulk crystal's, as are the sizes of the errors in the later notes, though their warnings about the method hold for the layer too.", "The remaining notes are on the crystal's structure and ground state.", "The gap in r²SCAN+rVV10 is typically 20 to 30% too narrow, by our tests."], "caution": "Some of these results are doubtful; see the notes after them.", "structure": {"free_layer": {"layer_group_in_its_standard_setting": "p2_1/b11", "cell": {"a": 7.167, "b": 7.668, "gamma": 90.0}, "columns": ["element", "x", "y", "height_Å"], "atoms": [["K", 0.1247, 0.638, -1.099], ["K", 0.6247, 0.862, -1.099], ["K", 0.3753, 0.138, 1.099], ["K", 0.8753, 0.362, 1.099], ["H", 0.0032, 0.5119, -4.059], ["H", 0.5032, 0.9881, -4.059], ["H", 0.1448, 0.3702, -3.635], ["H", 0.6448, 0.1298, -3.635], ["H", 0.3435, 0.595, -3.493], ["H", 0.8435, 0.905, -3.493], ["H", 0.1565, 0.095, 3.493], ["H", 0.6565, 0.405, 3.493], ["H", 0.3552, 0.8702, 3.635], ["H", 0.8552, 0.6298, 3.635], ["H", 0.4968, 0.0119, 4.059], ["H", 0.9968, 0.4881, 4.059], ["S", 0.1527, 0.1044, -1.895], ["S", 0.6527, 0.3956, -1.895], ["S", 0.3473, 0.6044, 1.895], ["S", 0.8473, 0.8956, 1.895], ["O", 0.1285, 0.4962, -3.738], ["O", 0.6285, 0.0038, -3.738], ["O", 0.2055, 0.1544, -3.236], ["O", 0.7055, 0.3456, -3.236], ["O", 0.4496, 0.6306, -2.92], ["O", 0.9496, 0.8694, -2.92], ["O", 0.4438, 0.4844, -1.986], ["O", 0.9438, 0.0156, -1.986], ["O", 0.2708, 0.9699, -1.319], ["O", 0.7708, 0.5301, -1.319], ["O", 0.1077, 0.2451, -0.982], ["O", 0.6077, 0.2549, -0.982], ["O", 0.3923, 0.7451, 0.982], ["O", 0.8923, 0.7549, 0.982], ["O", 0.2292, 0.4699, 1.319], ["O", 0.7292, 0.0301, 1.319], ["O", 0.0562, 0.9844, 1.986], ["O", 0.5562, 0.5156, 1.986], ["O", 0.0504, 0.1306, 2.92], ["O", 0.5504, 0.3694, 2.92], ["O", 0.2945, 0.6544, 3.236], ["O", 0.7945, 0.8456, 3.236], ["O", 0.3715, 0.9962, 3.738], ["O", 0.8715, 0.5038, 3.738]], "relaxed_in": "r²SCAN+rVV10"}, "bulk_crystal": {"cell": {"a": 18.001, "b": 7.646, "c": 7.313, "beta": 90.66}, "sites": [["K", "8f", 0.1802, 0.1194, 0.3776], ["H", "8f", 0.0382, 0.1806, 0.0525], ["H", "8f", 0.047, 0.3782, 0.3762], ["H", "8f", 0.0488, 0.3126, 0.5741], ["S", "8f", 0.1516, 0.3595, 0.8568], ["O", "8f", 0.0409, 0.2718, 0.4486], ["O", "8f", 0.0787, 0.4119, 0.7873], ["O", "8f", 0.0888, 0.1235, 0.0424], ["O", "8f", 0.1369, 0.275, 0.0597], ["O", "8f", 0.1856, 0.2237, 0.7477], ["O", "8f", 0.2002, 0.4983, 0.41]], "relaxed_in": "r²SCAN+rVV10", "starting_structure": "a calculated one from the Materials Project"}}, "values": {"exfoliation_energy_meV_per_Å2": null, "exfoliation_energy_without_relaxing_the_layer_meV_per_Å2": 50.1, "layer_band_gap_eV": null, "layer_spacing_in_the_crystal_Å": 9.0, "shortest_contact_between_layers_Å": 1.58}, "ground_state": {"method": "r²SCAN+rVV10", "program": "dft", "energy_above_hull_meV_per_atom": 96, "magnetic_order": "none"}, "notes_on_the_results": {"notes": ["As the free layer relaxes it breaks or forms bonds (H–K goes from 3.50 to 2.88 Å), so it's no longer the crystal's layer. So the relaxed layer's figures are unreliable, and none is given as a value. Its structure is given as its runs left it.", "The layer changes its shape when it's freed, with atoms moving by up to 0.9 Å.", "In the search for a better stacking of the layers, at least one stacking formed or broke a bond as its atoms relaxed, and is counted as it was before that.", "The layer's gap comes out indirect, with its valence top at a point 0.6 of the way from Γ to Y and its conduction bottom at Γ, but by under 0.1 eV, too little for the method to settle.", "In HSE06, by the DFT code, at the same positions and without spin–orbit coupling, the layer's gap is 6.87 eV, direct or nearly so. The crystal's gap in HSE06 is 7.14 eV."]}, "run_times": {"this_property": ["r²SCAN+rVV10 single point, 24 runs (44 atoms): from 7 s to 21 s (both of those: 36 k-points) on 16 vCPUs, summing to 4.8 min.", "r²SCAN+rVV10 relaxation in a fixed cell, 9 runs (44 atoms): from 30 s (12 k-points, cell with vacuum, 10 steps) to 60 s (36 k-points, 17 steps) on 16 vCPUs (AMD EPYC), summing to 6.4 min.", "r²SCAN+rVV10 single point with band energies, 3 runs (44 atoms, 12 k-points, cell with vacuum): from 23 s (bands at 20 k-points) to 37 s (bands at 49 k-points) on 16 vCPUs (AMD EPYC), summing to 88 s.", "HSE06 single point with band energies (44 atoms, 9 k-points, bands at 2 k-points, cell with vacuum): 25 s on 32 vCPUs (AMD EPYC).", "HSE06 single point with band energies (44 atoms, 15 k-points, bands at 2 k-points): 21 s on 16 vCPUs (AMD EPYC).", "Together these used 3.7 vCPU-hours."]}}